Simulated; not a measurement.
{"formula": "ZrSiO4", "space_group": "I4_1/amd", "property": "an insulator's gap by GW with its levels iterated, and r²SCAN's screening held", "method": {"name": "evGW₀, starting from the crystal as relaxed in r²SCAN", "program": "VASP 6.6.1; our DFT code", "as_run": ["evGW₀, by VASP on top of our DFT code's G₀W₀, on the structure that r²SCAN relaxed in our DFT code, without spin–orbit coupling or phonons. The levels in G are iterated, while the orbitals and the screening stay r²SCAN's."], "by_quantity": ["band gap, least direct gap: evGW₀"], "in_general": "The quasiparticle levels are put back into the Green's function until they reproduce themselves, while the orbitals and the screening stay r²SCAN's. That suits s and p semiconductors, and fails where r²SCAN's bands are poor. Spin–orbit coupling and phonons are left out. On nine simple solids it missed measured gaps, with phonons' effect removed, by 0.1 eV on average and 0.4 at worst. Our DFT code calculates the first step and VASP the further cycles. Our own scripts extrapolate the first step in plane waves and k-points, add the cycles' change, and interpolate onto denser bands."}, "notes": ["evGW₀, by VASP on top of our DFT code's G₀W₀, on the structure that r²SCAN relaxed in our DFT code, without spin–orbit coupling or phonons. The levels in G are iterated, while the orbitals and the screening stay r²SCAN's."], "structure": {"origin_choice": 2, "cell": {"a": 6.624, "c": 5.988}, "sites": [["Zr", "4a", 0, 0.75, 0.125], ["Si", "4b", 0, 0.25, 0.375], ["O", "16h", 0, 0.066, 0.1959]], "relaxed_in": "r²SCAN", "starting_structure": "a measured one from the Crystallography Open Database"}, "values": {"band_gap_by_evGW₀_in_eV": 7.65, "least_direct_gap_by_evGW₀_in_eV": 7.95}, "notes_on_the_results": {"notes": ["Band gap by evGW₀: 7.65 eV, indirect, from Γ to a point near k = (0.46, 0.39, 0.49). The least direct gap is 7.95 eV, at Γ. Here k is in the reciprocal axes of the conventional cell.", "Between the two edge states r²SCAN gives a gap of 5.24 eV, one step of GW from it gives 7.30 and evGW₀ gives 7.65.", "One step keeps only the share Z of the correction, 0.78 at the top and 0.81 at the bottom, and iterating the levels restores part of the rest.", "Convergence: the first step is our DFT code's, extrapolated in its k-mesh and basis, with a remainder that is fitted to higher cutoffs in small cells. What the cycles add to it is VASP's, on 32 k-points with the screening cut off at 100 eV. The numerical error is about ±0.10 eV, its largest part from the first step's extrapolations."], "on_the_method": {"caveats": ["The numerical error is about ±0.10 eV, its largest part from the first step's extrapolations."], "uncertainty_of_the_calculation": {"band gap": "0.1 eV"}}}, "run_times": {"this_calculation": ["Our DFT code, G₀W₀@r²SCAN quasiparticle energies with their ground state, 6 runs (12 atoms): from 14 s (4 k-points, 338 bands, 100 eV screening cutoff) to 4.3 min (4×4×4 k-mesh, 338 bands, 100 eV screening cutoff) on 4 vCPUs (Intel Xeon), summing to 11 min."]}}